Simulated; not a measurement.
{"formula": "SrInMoF6", "space_group": "P-31c", "property": "electric field gradients and quadrupole couplings", "method": {"name": "r²SCAN+U (U = 2.7 eV on Mo)", "program": "dft", "known_error": "In our tests on 74 crystals, none a known magnet or with a U, 83 quadrupole couplings lay typically 10% from the measured ones, but small ones can be far off, and in four salts with nearly degenerate d orbitals Fe's Mössbauer splittings were mostly 1.6 to 3 times too large."}, "notes": ["The gradients are for atoms at rest. Vzz is the tensor's principal value of largest size. A coupling is the size of eQVzz/h, for the isotope's tabulated quadrupole moment Q (Stone, IAEA, INDC(NDS)-0833, 2021).", "Spin–orbit coupling is left out, which can move the gradients at and beside In. In our tests it moved some heavy elements' by next to nothing, and Bi's in Bi₂Se₃ by over half.", "The gradients are those of the magnetic state, whose order, uneven filling of the orbitals or slight distortion can give a site a gradient or an asymmetry that the structure's symmetry forbids. Where it makes a site's atoms differ, the largest is given. An NQR line leaves out the hyperfine field of that order, which would split it.", "The remaining notes are on the crystal's structure and ground state.", "The gap in r²SCAN+U may be too narrow, but a U on Mo or W can also open a gap in a crystal that is really a metal.", "r²SCAN+U can choose the wrong magnetic order, or give one to a crystal that really has none."], "caution": "The crystal's structure or ground state is in some doubt; see the notes after the results.", "structure": {"cell": {"a": 6.246, "c": 9.881}, "sites": [["Sr", "2c", "1/3", "2/3", 0.25], ["In", "2b", 0, 0, 0], ["Mo", "2d", "2/3", "1/3", 0.25], ["F", "12i", 0.0427, 0.3918, 0.6403]], "relaxed_in": "r²SCAN+U (U = 2.7 eV on Mo)", "starting_structure": "a calculated one from the Alexandria database"}, "values": {"sites": {"Sr": {"Vzz_1e21_V_per_m2": 8.08, "asymmetry": 0.0, "isotope": "87Sr", "quadrupole_coupling_size_MHz": 59.6, "highest_NQR_line_MHz": 9.94}, "In": {"Vzz_1e21_V_per_m2": 1.28, "asymmetry": 0.0, "Vzz_axis": "along c", "isotope": "115In", "quadrupole_coupling_size_MHz": 23.8, "highest_NQR_line_MHz": 3.97}, "Mo": {"Vzz_1e21_V_per_m2": 2.39, "asymmetry": 0.0, "isotope": "95Mo", "quadrupole_coupling_size_MHz": 1.27, "highest_NQR_line_MHz": 0.381}, "F": {"Vzz_1e21_V_per_m2": 7.0, "asymmetry": 0.28}}}, "ground_state": {"method": "r²SCAN+U", "program": "dft", "energy_above_hull_meV_per_atom": 120, "magnetic_order": "ferromagnetic", "kind_of_order_is_decided_in_this_method": false}, "notes_on_the_results": {"notes": ["By Löwdin's projections, In's p orbital along the axis of Vzz holds 0.16 electrons, and the two across it 0.18 each on average. These counts move charge from anions to cations, so they compare only between sites with like neighbours, and to about 0.03 electron. In our tests an imbalance of under 0.2 electron followed the gradient poorly.", "The remaining notes are on the crystal's structure and ground state.", "The lowest calculated mixture of competing phases rests on the fitted energy of Mo, with which that metal's compounds are usually off by 0.1 eV for each of its atoms, and seldom by over 0.3. Alloys and other metal-rich compounds of Mo are left out in r²SCAN+U, and one of them might lower the mixture.", "The magnetic order is undecided, since the lowest states are too close to rank with confidence.", "The gap depends on the order: in r²SCAN+U and on the same k-points, another state, with opposed spins and no net moment, has a gap that is 0.20 eV wider."]}, "run_times": {"this_property": ["r²SCAN+U single point with electric field gradients (18 atoms, 144 k-points, spin-polarised): 22 s on 16 vCPUs (AMD EPYC).", "r²SCAN+U single point (18 atoms, 144 k-points, spin-polarised): 19 s on 16 vCPUs (AMD EPYC).", "Together these used 11 vCPU-minutes."]}}